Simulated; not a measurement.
{"formula": "Ti3MoRh2", "space_group": "P4/mmm", "property": "orbital make-up of the electronic states", "method": {"name": "r²SCAN, with Löwdin's projections of the states", "program": "our DFT code", "known_error": "In our tests on 61 crystals, our DFT code and VASP agreed within 0.05 eV on a centre and 1 point on a share nine times in ten, but another choice of orbitals often changes a share by 10 to 60% of itself, and typically moves a centre by 0.1 eV, or by 0.3 for an early metal's d and 0.7 for a metal's p."}, "notes": ["Our DFT code projects the states on free atoms' orbitals, made orthogonal by Löwdin's method, and our own script averages over energy, so counts and shares are approximate.", "A shell's centre is the mean energy of the middle 80% of its filled states, over all its element's atoms, and its marks are the means around their 10% and 90% points. Its count includes its share of the bonds, so a formally empty shell has one too.", "Energies are from the Fermi level, and states are counted down to −12 eV, or −17 for Ti 3d and Mo 4d. A shell may have gaps between its marks, so its centre is a mean and needn't be a level. Weight in a distant band can pull a mark far out, and the centre too.", "Densities of states are of both spins, and are converged to about 5%, except beside narrow peaks and in dips. Those at the Fermi level are averaged over about 0.1 eV, so beside a steep edge they take in its tail.", "The rest of the states lies in shells that aren't named, such as most elements' outer s, or in no orbital, as between the atoms. Most metals' empty p shells aren't projected on, so their neighbours' counts and shares take in part of that weight."], "caution": "The crystal's structure or ground state is in some doubt; see the notes after the results.", "values": {"filled_shells": {"Ti 3d": {"electrons_per_atom": 2.8, "centre_eV": -2.28, "lower_mark_eV": -4.5, "upper_mark_eV": -0.5}, "Mo 4d": {"electrons_per_atom": 5.5, "centre_eV": -1.92, "lower_mark_eV": -3.6, "upper_mark_eV": -0.6}, "Rh 4d": {"electrons_per_atom": 8.3, "centre_eV": -3.42, "lower_mark_eV": -4.7, "upper_mark_eV": -1.8}}, "states_at_the_fermi_level_per_eV_per_atom": 0.62, "mean_states_per_eV_per_atom_in_ranges_from_the_fermi_level": {"−1.5 to 0 eV": 0.81, "−0.3 to 0 eV": 0.59, "0 to 0.3 eV": 0.67, "0 to 1.5 eV": 1.23}, "shares_at_the_fermi_level_percent": {"Ti 3d": 46, "Mo 4d": 21, "Rh 4d": 21, "the rest": 12}, "states_at_the_fermi_level_per_eV_per_atom_of_its_element": {"Ti 3d": 0.58, "Mo 4d": 0.78, "Rh 4d": 0.38}}, "structure": {"cell": {"a": 3.118, "c": 9.28}, "sites": [["Ti", "1a", 0, 0, 0], ["Ti", "2g", 0, 0, 0.3374], ["Mo", "1d", 0.5, 0.5, 0.5], ["Rh", "2h", 0.5, 0.5, 0.1595]], "relaxed_in": "r²SCAN", "starting_structure": "a calculated one from the Open Quantum Materials Database"}, "ground_state": {"method": "r²SCAN", "program": "our DFT code", "energy_above_hull_meV_per_atom": 47, "magnetic_order": "none"}, "notes_on_the_results": {"notes": ["Within 1.5 eV of the Fermi level the density of states, per eV and atom and averaged over about 0.1 eV, is highest (1.51) at +1.25 eV. Within 1.5 eV of the Fermi level it is lowest (0.57) at −0.15 eV.", "The remaining notes are on the crystal's structure and ground state.", "Another structure of this formula, one built by analogy with a form of Hf₃MoRh₂, in space group P-3m1, lies 47 meV per atom below the crystal."]}, "run_times": {"this_property": ["Our DFT code, r²SCAN single point with density of states (6 atoms, 484 k-points, 3,087-point k-mesh for the density of states): 25 s on 4 vCPUs (AMD EPYC)."]}}